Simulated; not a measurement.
{"formula": "VCr5Ga2", "space_group": "P-4m2", "property": "a calculation that gave no result", "of": {"calculation": "magnetocrystalline anisotropy", "settings": {"functional": "r2SCAN", "self-consistent": false}}, "method": {"name": "magnetocrystalline anisotropy, for the crystal as relaxed in r²SCAN", "program": "dft"}, "notes": ["The remaining notes are on the crystal's structure and ground state.", "r²SCAN puts the magnetic metals Cr, Fe and Co too low in energy beside many of their compounds, so one that has been made can seem unstable, most of all where that element is among its competing phases.", "r²SCAN can give a metal moments that are too large, or that the real one lacks, and can choose the wrong order."], "structure": {"cell": {"a": 4.596, "c": 4.572}, "sites": [["V", "1a", 0, 0, 0], ["Cr", "1d", 0, 0, 0.5], ["Cr", "4k", 0.252, 0.5, 0.2485], ["Ga", "2g", 0, 0.5, 0.7467]], "relaxed_in": "r²SCAN", "starting_structure": "a calculated one from the Open Quantum Materials Database"}, "ground_state": {"method": "r²SCAN", "program": "dft", "energy_above_hull_meV_per_atom": 172, "magnetic_order": "antiferromagnetic"}, "notes_on_the_results": {"notes": ["The anisotropy is not settled, since the spins' response to spin–orbit coupling comes out unstable. An unstable response may be the method's fault, or the calculated collinear order may be no minimum."]}, "run_times": {"this_calculation": ["r²SCAN single point with force-theorem magnetic anisotropy, stopped by an error, 3 runs (16 atoms, 250 k-points, spin-polarised): 80 s to 2.1 min each on 16 vCPUs (AMD EPYC), summing to 5.0 min."]}}